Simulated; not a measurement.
{"material": "P6₄22 TaSi₂(10-10) on R-3m As(0001)", "family": "joints between two conductors", "design": {"substrate": "As", "film": "TaSi2", "fit": 1}, "method": "One abrupt interface between two stoichiometric slabs in vacuum, at 0 K, with the film strained to the substrate. Indices are on the axes of each space group's standard setting. Each crystal was relaxed beforehand in r²SCAN+rVV10 in VASP. The learned potential PET-MAD ranked its faces and endings, and with D3 chose the arrangement, and but for magnetic metals and some other magnets set the film's thinning and inner displacements and each slab's far face, which DFT holds as they are. r²SCAN+rVV10 in our DFT code (PAW, 480 eV, dipole correction) relaxed up to 6 Å on each side of the interface, and the same atoms of each slab alone, for up to three pairs of endings. The values are those of the pair with the highest work of separation less the cost of its two cuts, which is the potential's less what the bare slabs gain in DFT.", "check_against_measurements": {"summary": "The works were compared with published values for 30 pairs. The 6 pairs of solid elements, whose values rest on estimated surface energies, were 0.27 J/m² off (root mean square), but the 24 of a metal on a carbide, nitride or boride, mostly measured as liquid drops and then raised by 28% (the median by which the solid metals' calculated surface energies exceed their liquids' measured surface tensions), were 1.3 J/m² too high on average, and their differences hardly beat predicting none (1.15 against 1.26 J/m²). The work functions of 41 faces, nearly all of elements, were 0.31 eV off, and 0.11 eV too low on average. Works between other compounds, and the distance, are unchecked. About a fifth of the library was added after this comparison: most of its magnets, ordered alloys and semimetals, every crystal of over 24 atoms, and those with Pr, Nd or a noble gas.", "properties": {"work of separation": {"bar": "missed, with an error in a change of 1.18 J/m², against a bar of 0.45 and 1.44 for predicting no change", "least_change_taken_as_resolved": "1.45 J/m²"}, "contact potential": {"bar": "missed, with an error in a change of 0.41 eV, against a bar of 0.30 and 0.82 for predicting no change", "least_change_taken_as_resolved": "0.45 eV"}}}, "warnings": ["Nothing tests how far the two crystals would react in time, or whether this interface could be grown. Other faces, endings or oxygen contents can give very different values."], "caution": "Some of these results are doubtful; see the notes after them.", "substrate": {"formula": "As", "space_group": "R-3m", "lattice_lengths_A": [3.765, 3.765, 10.711], "face": "(0001)", "cells_in_the_ending": 1, "outer_planes_before_relaxing": "As, As at 1.3 Å", "bare_work_function_eV": 4.43}, "film": {"formula": "TaSi2", "space_group": "P6_422", "lattice_lengths_A": [4.767, 4.767, 6.553], "face": "(10-10)", "cells_in_the_ending": 1, "outer_planes_before_relaxing": "Ta, Si₂ at 0.7 Å, Si at 1.3 Å, Ta₂ at 2.1 Å", "on_the_relaxed_bare_face": "each element's outermost atom lies at a depth of 0.0 Å for Ta and 0.3 Å for Si", "note": "The lattice lengths are the unstrained crystal's, and the bare levels the strained film's.", "bare_work_function_eV": 3.82}, "fit": "4 cells of TaSi₂(10-10) on 10 of As(0001), with [0001] along [10-10], in 122.8 Å² and 188 atoms; the film is strained by −0.5% and −1.3% in the plane and +0.5% along its normal", "values": {"work_of_separation_J_per_m2": 1.52, "shortest_distance_across_A": 2.42, "contact_potential_eV": -0.61}, "standard_errors": {}, "definitions": {"work_of_separation_J_per_m2": "The energy to part the interface into two relaxed slabs, with the film still strained.", "shortest_distance_across_A": "The shortest distance between an atom of the substrate and one of the film.", "contact_potential_eV": "The film's work function less the substrate's, on the bare faces that join."}, "search": ["the learned potential PET-MAD, with D3's dispersion, relaxed 32 placings of 2 pairs of endings, and has a work of separation of 1.63 J/m² for this one", "As ends, before relaxing and in one cell of its face, in As, As at 1.3 Å", "TaSi₂ ends, before relaxing and in one cell of its face, in Ta, Si₂ at 0.7 Å, Si at 1.3 Å, Ta₂ at 2.1 Å", "TaSi₂ is chiral, and the search may have laid it in either hand"], "other_endings": ["in the same DFT with TaSi₂ ending in Si₂, Si at 0.7 Å, Ta₂ at 1.4 Å, Si at 2.2 Å, which ranks 0.63 J/m² behind: contact potential +0.10 eV and work of separation 0.88 J/m², with a bare work function of 4.53 eV for TaSi₂ and Si–As nearest across (its joined cell's furthest atom, of Si, moved 0.40 Å)"], "bonding": "shortest distance across 2.42 Å (Si–As, the film's atom first); contacts within 1.17 times their covalent radii and 0.7 Å of both atoms' shortest: Si–As 4.1 per nm² at 2.42–2.66 Å, Ta–As 9.0 per nm² at 2.59–3.08 Å", "structure": {"cell_A": [[0.0, 6.522, 0.0], [-18.827, 0.0, 0.0], [0.0, 0.0, 40.32]], "symbols": "As As As As As As As As As As As As As As As As As As As As As As As As As As As As As As As As As As As As As As As As As As As As As As As As As As As As As As As As As As As As As As As As As As As As As As As As As As As As As As As As Si Si Si Ta Ta Si Si Si Ta Si Si Si Ta Ta Si Si Si Ta Si Si Si Ta Ta Si Si Si Ta Si Si Si Ta Ta Si Si Si Ta Si Si Si Ta Ta Si Si Si Ta Si Si Si Ta Ta Si Si Si Ta Si Si Si Ta Ta Si Si Si Ta Si Si Si Ta Ta Si Si Si Ta Si Si Si Ta Ta Si Si Si Ta Si Si Si Ta Ta Si Si Si Ta Si Si Si Ta Ta Si Si Si Ta Si Si Si Ta Ta Si Si Si Ta", "substrate_atoms": 80, "positions_from_the_learned_potential_A": [[-11.29, 0.0, 7.43], [-13.17, 1.09, 8.73], [-15.06, 2.17, 11.02], [-11.3, 0.0, 12.3], [-13.18, 1.09, 14.6], [-15.05, 2.17, 15.89], [-11.28, 0.52, 18.79], [-12.88, 1.72, 20.19], [-13.17, 3.26, 7.43], [-15.06, 4.35, 8.73], [-16.94, 5.44, 11.02], [-13.18, 3.26, 12.3], [-15.06, 4.35, 14.6], [-16.94, 5.42, 15.88], [-13.32, 3.66, 18.68], [-15.48, 4.46, 19.81], [-7.53, 0.0, 7.43], [-9.41, 1.09, 8.73], [-11.3, 2.17, 11.02], [-7.53, 0.0, 12.3], [-9.41, 1.09, 14.6], [-11.3, 2.21, 15.89], [-7.47, 6.37, 18.19], [-8.16, 1.02, 20.24], [-9.41, 3.26, 7.43], [-11.29, 4.35, 8.73], [-13.18, 5.44, 11.02], [-9.41, 3.26, 12.3], [-11.3, 4.35, 14.6], [-13.18, 5.44, 15.89], [-9.34, 3.15, 19.61], [-11.52, 4.91, 19.77], [-3.76, 0.0, 7.43], [-5.64, 1.09, 8.73], [-7.53, 2.17, 11.02], [-3.77, 0.0, 12.3], [-5.65, 1.09, 14.6], [-7.55, 2.18, 15.89], [-3.65, 6.31, 18.01], [-5.44, 1.01, 19.1], [-5.64, 3.26, 7.43], [-7.53, 4.35, 8.73], [-9.41, 5.44, 11.02], [-5.65, 3.26, 12.3], [-7.53, 4.35, 14.6], [-9.43, 5.42, 15.9], [-5.55, 3.3, 18.14], [-7.16, 4.44, 19.74], [-18.82, 0.0, 7.43], [-1.88, 1.09, 8.73], [-3.76, 2.17, 11.02], [-0.0, 0.0, 12.3], [-1.88, 1.09, 14.6], [-3.79, 2.19, 15.87], [-0.08, 6.4, 17.9], [-1.88, 1.03, 19.16], [-1.88, 3.26, 7.43], [-3.76, 4.35, 8.73], [-5.65, 5.44, 11.02], [-1.88, 3.26, 12.3], [-3.77, 4.35, 14.6], [-5.63, 5.41, 15.86], [-1.92, 3.29, 18.11], [-3.72, 4.27, 19.6], [-15.06, 0.0, 7.43], [-16.94, 1.09, 8.73], [-18.83, 2.17, 11.02], [-15.06, 0.0, 12.3], [-16.94, 1.09, 14.6], [-0.01, 2.17, 15.88], [-15.42, 0.2, 18.91], [-17.39, 1.3, 20.05], [-16.94, 3.26, 7.43], [-18.82, 4.35, 8.73], [-1.88, 5.44, 11.02], [-16.94, 3.26, 12.3], [-0.0, 4.35, 14.6], [-1.74, 5.49, 15.97], [-17.12, 3.2, 18.42], [-0.17, 4.41, 19.47], [-4.42, 3.0, 32.88], [-2.42, 5.61, 32.89], [-5.78, 1.04, 32.43], [-2.18, 3.23, 31.7], [-4.66, 5.38, 31.7], [-3.42, 1.05, 31.08], [-2.33, 5.38, 30.27], [-4.52, 3.23, 30.27], [-1.07, 1.05, 29.64], [-2.29, 3.2, 28.99], [-4.56, 5.41, 28.99], [-3.42, 1.05, 28.37], [-4.6, 3.23, 27.6], [-2.24, 5.39, 27.6], [-1.07, 1.05, 26.86], [-4.65, 5.39, 26.19], [-2.19, 3.23, 26.18], [-3.42, 1.04, 25.56], [-4.62, 3.23, 24.87], [-2.2, 5.39, 24.85], [-5.76, 1.06, 24.31], [-2.24, 3.21, 23.48], [-4.62, 5.42, 23.48], [-3.38, 1.03, 22.54], [-2.18, 5.35, 22.05], [-4.61, 3.22, 22.1], [-0.93, 0.96, 21.56], [-9.13, 3.0, 32.88], [-7.13, 5.61, 32.89], [-10.48, 1.04, 32.43], [-6.88, 3.23, 31.7], [-9.37, 5.38, 31.7], [-8.13, 1.05, 31.08], [-7.03, 5.38, 30.27], [-9.22, 3.23, 30.27], [-5.78, 1.05, 29.64], [-6.99, 3.2, 28.99], [-9.26, 5.41, 28.99], [-8.13, 1.05, 28.37], [-9.3, 3.23, 27.6], [-6.95, 5.39, 27.6], [-5.77, 1.05, 26.87], [-9.35, 5.4, 26.2], [-6.88, 3.22, 26.2], [-8.13, 1.06, 25.58], [-9.36, 3.23, 24.91], [-6.92, 5.4, 24.9], [-10.5, 1.06, 24.26], [-6.95, 3.21, 23.53], [-9.32, 5.39, 23.51], [-8.21, 1.07, 22.83], [-6.94, 5.36, 22.12], [-9.36, 3.28, 22.13], [-5.88, 1.1, 21.65], [-13.83, 3.0, 32.88], [-11.84, 5.61, 32.89], [-15.19, 1.04, 32.43], [-11.59, 3.23, 31.7], [-14.08, 5.38, 31.7], [-12.83, 1.05, 31.08], [-11.74, 5.38, 30.27], [-13.93, 3.23, 30.27], [-10.48, 1.05, 29.64], [-11.7, 3.2, 28.99], [-13.97, 5.41, 28.99], [-12.84, 1.05, 28.37], [-14.01, 3.23, 27.6], [-11.66, 5.39, 27.6], [-10.48, 1.05, 26.87], [-14.06, 5.4, 26.21], [-11.61, 3.22, 26.2], [-12.83, 1.04, 25.59], [-14.07, 3.22, 24.92], [-11.6, 5.4, 24.92], [-15.18, 1.04, 24.29], [-11.67, 3.24, 23.53], [-13.99, 5.39, 23.54], [-12.82, 1.03, 22.81], [-11.65, 5.42, 22.1], [-14.1, 3.19, 22.26], [-10.51, 1.15, 21.43], [-18.54, 3.0, 32.88], [-16.54, 5.61, 32.89], [-1.07, 1.04, 32.43], [-16.3, 3.23, 31.7], [-18.78, 5.38, 31.7], [-17.54, 1.05, 31.08], [-16.45, 5.38, 30.27], [-18.64, 3.23, 30.27], [-15.19, 1.05, 29.64], [-16.41, 3.2, 28.99], [-18.68, 5.41, 28.99], [-17.54, 1.05, 28.37], [-18.72, 3.23, 27.6], [-16.36, 5.39, 27.6], [-15.19, 1.05, 26.88], [-18.78, 5.39, 26.2], [-16.32, 3.22, 26.21], [-17.54, 1.04, 25.58], [-18.77, 3.21, 24.89], [-16.31, 5.39, 24.91], [-1.07, 1.03, 24.26], [-16.38, 3.21, 23.56], [-18.7, 5.39, 23.51], [-17.47, 1.03, 22.8], [-16.25, 5.34, 22.14], [-18.77, 3.2, 22.13], [-15.13, 1.02, 21.49]], "relaxed_positions_A": [[-11.29, 0.0, 7.43], [-13.17, 1.09, 8.73], [-15.06, 2.17, 11.02], [-11.3, 0.0, 12.3], [-13.18, 1.09, 14.6], [-15.05, 2.18, 15.89], [-11.38, 0.59, 18.8], [-12.98, 1.89, 20.26], [-13.17, 3.26, 7.43], [-15.06, 4.35, 8.73], [-16.94, 5.44, 11.02], [-13.18, 3.26, 12.3], [-15.06, 4.35, 14.6], [-16.95, 5.44, 15.9], [-13.31, 3.61, 18.47], [-15.33, 4.43, 19.8], [-7.53, 0.0, 7.43], [-9.41, 1.09, 8.73], [-11.3, 2.17, 11.02], [-7.53, 0.0, 12.3], [-9.41, 1.09, 14.6], [-11.3, 2.19, 15.89], [-7.48, 6.28, 18.17], [-8.29, 0.97, 20.2], [-9.41, 3.26, 7.43], [-11.29, 4.35, 8.73], [-13.18, 5.44, 11.02], [-9.41, 3.26, 12.3], [-11.3, 4.35, 14.6], [-13.18, 5.43, 15.9], [-9.35, 3.13, 19.57], [-11.6, 4.94, 19.72], [-3.76, 0.0, 7.43], [-5.64, 1.09, 8.73], [-7.53, 2.17, 11.02], [-3.77, 0.0, 12.3], [-5.65, 1.09, 14.6], [-7.54, 2.18, 15.89], [-3.68, 6.37, 17.98], [-5.51, 0.99, 19.12], [-5.64, 3.26, 7.43], [-7.53, 4.35, 8.73], [-9.41, 5.44, 11.02], [-5.65, 3.26, 12.3], [-7.53, 4.35, 14.6], [-9.43, 5.43, 15.9], [-5.56, 3.22, 18.03], [-7.14, 4.32, 19.7], [-18.82, 0.0, 7.43], [-1.88, 1.09, 8.73], [-3.76, 2.17, 11.02], [0.0, 0.0, 12.3], [-1.88, 1.09, 14.6], [-3.78, 2.18, 15.9], [0.12, 6.55, 18.22], [-1.93, 1.1, 19.16], [-1.88, 3.26, 7.43], [-3.76, 4.35, 8.73], [-5.65, 5.44, 11.02], [-1.88, 3.26, 12.3], [-3.77, 4.35, 14.6], [-5.66, 5.43, 15.88], [-1.89, 3.37, 18.12], [-3.76, 4.3, 19.54], [-15.06, 0.0, 7.43], [-16.94, 1.09, 8.73], [-18.83, 2.17, 11.02], [-15.06, 0.0, 12.3], [-16.94, 1.09, 14.6], [0.0, 2.16, 15.89], [-15.11, 0.17, 18.93], [-17.55, 1.38, 20.1], [-16.94, 3.26, 7.43], [-18.82, 4.35, 8.73], [-1.88, 5.44, 11.02], [-16.94, 3.26, 12.3], [0.0, 4.35, 14.6], [-1.86, 5.44, 15.86], [-17.13, 3.26, 18.46], [-0.15, 4.43, 19.6], [-4.6, 2.95, 32.94], [-2.61, 5.56, 32.95], [-5.96, 0.99, 32.5], [-2.36, 3.19, 31.76], [-4.84, 5.33, 31.76], [-3.6, 1.0, 31.15], [-2.51, 5.34, 30.34], [-4.7, 3.18, 30.33], [-1.25, 1.0, 29.71], [-2.47, 3.16, 29.06], [-4.74, 5.36, 29.06], [-3.6, 1.0, 28.43], [-4.78, 3.18, 27.67], [-2.43, 5.34, 27.67], [-1.25, 1.0, 26.92], [-4.83, 5.34, 26.22], [-2.38, 3.19, 26.22], [-3.6, 1.0, 25.59], [-4.83, 3.18, 24.89], [-2.37, 5.36, 24.89], [-5.95, 1.02, 24.34], [-2.42, 3.17, 23.49], [-4.78, 5.37, 23.5], [-3.57, 1.0, 22.61], [-2.28, 5.31, 22.03], [-4.88, 3.22, 22.04], [-1.12, 0.96, 21.61], [-9.31, 2.95, 32.94], [-7.31, 5.56, 32.95], [-10.66, 0.99, 32.5], [-7.07, 3.19, 31.76], [-9.55, 5.33, 31.76], [-8.31, 1.0, 31.15], [-7.21, 5.34, 30.34], [-9.41, 3.18, 30.33], [-5.96, 1.0, 29.71], [-7.17, 3.16, 29.06], [-9.44, 5.36, 29.06], [-8.31, 1.0, 28.43], [-9.49, 3.18, 27.67], [-7.13, 5.34, 27.67], [-5.95, 1.0, 26.92], [-9.54, 5.34, 26.22], [-7.07, 3.19, 26.23], [-8.32, 1.01, 25.61], [-9.55, 3.17, 24.92], [-7.07, 5.37, 24.92], [-10.67, 1.01, 24.29], [-7.16, 3.18, 23.57], [-9.5, 5.36, 23.51], [-8.36, 1.03, 22.8], [-7.03, 5.3, 22.1], [-9.54, 3.2, 22.11], [-6.04, 1.05, 21.66], [-14.01, 2.95, 32.94], [-12.02, 5.56, 32.95], [-15.37, 0.99, 32.5], [-11.77, 3.19, 31.76], [-14.26, 5.33, 31.76], [-13.02, 1.0, 31.15], [-11.92, 5.34, 30.34], [-14.11, 3.18, 30.33], [-10.66, 1.0, 29.71], [-11.88, 3.16, 29.06], [-14.15, 5.36, 29.06], [-13.02, 1.0, 28.43], [-14.19, 3.18, 27.67], [-11.84, 5.34, 27.67], [-10.67, 1.0, 26.91], [-14.25, 5.34, 26.24], [-11.79, 3.18, 26.22], [-13.01, 1.0, 25.6], [-14.27, 3.15, 24.91], [-11.77, 5.36, 24.93], [-15.37, 0.99, 24.31], [-11.86, 3.18, 23.49], [-14.16, 5.33, 23.56], [-13.03, 0.98, 22.8], [-11.83, 5.4, 22.08], [-14.39, 3.22, 22.08], [-10.68, 1.06, 21.42], [-18.72, 2.95, 32.94], [-16.73, 5.56, 32.95], [-1.25, 0.99, 32.5], [-16.48, 3.19, 31.76], [-18.96, 5.33, 31.76], [-17.72, 1.0, 31.15], [-16.63, 5.34, 30.34], [-18.82, 3.18, 30.33], [-15.37, 1.0, 29.71], [-16.59, 3.16, 29.06], [-18.86, 5.36, 29.06], [-17.72, 1.0, 28.43], [-18.9, 3.18, 27.67], [-16.55, 5.34, 27.67], [-15.37, 1.0, 26.92], [-18.96, 5.34, 26.24], [-16.49, 3.18, 26.24], [-17.72, 0.99, 25.61], [-18.97, 3.15, 24.93], [-16.48, 5.36, 24.93], [-1.25, 0.99, 24.32], [-16.6, 3.17, 23.54], [-18.86, 5.35, 23.58], [-17.65, 0.94, 22.79], [-16.44, 5.3, 22.12], [-18.98, 3.22, 22.09], [-15.28, 0.9, 21.46]], "largest_force_eV_per_A": 0.062}, "notes_on_the_results": {"warnings": ["As has few states at its Fermi level, which its faces, strain or doping can therefore move, and it's calculated without spin–orbit coupling.", "The joined cell has rearranged, moving an atom of As in As by 1.4 Å, and another search could end elsewhere."]}, "run_times": ["structure search with the learned potential PET-MAD and D3 (188 atoms): 296 s on 16 vCPUs (Intel Xeon).", "r²SCAN+rVV10 relaxation of a slab in our DFT code, 5 runs (80 to 188 atoms): 206 to 2,100 s each on 16 vCPUs (AMD EPYC).", "r²SCAN+rVV10 single point of a slab in our DFT code, 2 runs (188 atoms): 410 to 426 s each on 60 vCPUs (AMD EPYC).", "r²SCAN+rVV10 single point of a slab in our DFT code, 3 runs (80 to 108 atoms): 156 to 182 s each on 16 vCPUs (AMD EPYC)."]}